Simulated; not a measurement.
{"formula": "Ga2Te5", "space_group": "I4/m", "property": "point defect", "of": {"defect": "I on Te's site", "site": ["Te", "8h", 0.1855, 0.3303, 0]}, "method": {"name": "HSE06 supercell at one k-point, with the atoms held where r²SCAN+rVV10 left them after a search in PBEsol, and corrected for its size", "program": "VASP 6.6.1, with our DFT code for the band gap and the permittivities, and pydefect 0.10.1 for the correction", "known_error": "Twenty donors' levels were 0.13 eV from measured ones on average, but the eight deeper than 0.1 eV were 0.3 off and the worst 1.2."}, "notes": ["A DX centre isn't ruled out, since the search has missed that deep state of charge −1 in other such donors. Only the nearest neighbours are listed, so longer bonds may be left out.", "A shallow level's depth isn't the hybrid's own, since the model takes its mass and permittivity from the study in r²SCAN.", "The remaining notes are on the crystal's structure and ground state.", "Without spin–orbit coupling, a narrow gap in r²SCAN+rVV10 of a compound of Sb, Te, Hg or Tl can be too wide as well as too narrow."], "caution": "Some of these results are doubtful; see the notes after them.", "values": {"host_band_gap_eV": 1.51, "stable_charges": [1, 0], "further_charges_may_be_stable": true, "transition_levels": [{"charges": "+1/0", "above_valence_band_eV": 1.51, "below_conduction_band_eV": 0.0, "kind": "shallow donor"}]}, "structure": {"cell": {"a": 8.004, "c": 6.862}, "sites": [["Ga", "4d", 0, 0.5, 0.25], ["Te", "2a", 0, 0, 0], ["Te", "8h", 0.1855, 0.3303, 0]], "relaxed_in": "r²SCAN+rVV10", "starting_structure": "a calculated one from the Materials Project"}, "ground_state": {"method": "r²SCAN+rVV10", "program": "our DFT code", "energy_above_hull_meV_per_atom": 0, "magnetic_order": "none"}, "notes_on_the_results": {"notes": ["Charges from +1 to −1 were calculated, in a supercell of 56 atoms whose images lie 13.2 Å apart. There, at one mean-value k-point, away from Γ, VASP relaxed nine defect structures with PBEsol, and then, with r²SCAN+rVV10, the best at each charge that the defect held. A relaxation stops, often at its first step in the second functional, once it is predicted to gain under 4 meV more in the first or 8 meV in the second, and that gain is counted. One that runs out of steps may have up to 50 meV left. The size correction (after Kumagai and Oba) uses a static permittivity of 13 to 27 by axis. Of two sites it is on the one that is lowest at a charge of +1, by 0.66 eV in PBEsol. Its other charges were started only there, and on another site its levels may differ.", "VASP then ran HSE06 on two of the defect's structures and on the perfect cell, with the atoms held. Those are the states that were stable in r²SCAN or might become so, and the hybrid hasn't tested any other charge. The valence-band top is the perfect cell's highest level, moved by r²SCAN's step from its k-point to the true top, and the gap of 1.5 eV is HSE06's by our DFT code. These values leave out spin–orbit coupling, which narrows the ground state's gap by 0.05 eV.", "As the Fermi level rises through the gap, the defect's charge goes from +1 to 0. (+1/0) is shallow: no deeper state of its electron was found, and a hydrogen-like model with a calculated band mass of 0.21 free-electron masses binds it by under 0.01 eV. No negative state was found to be stable in the gap.", "Counting from the valence-band top, the study from r²SCAN+rVV10's energies, in the same gap, has (+1/0) shallow, under 0.01 eV from the conduction-band bottom by a hydrogen-like model.", "At a charge of +1, it has 2 Ga at 2.75 Å, where Te had 2 Ga at 2.64 Å and 1 Te at 3.03 Å.", "In HSE06 some of the charge is in a band at a charge of 0, so that state is left out.", "These further numbers aren't settled. A state at a charge of 0 isn't counted, since some of the charge is in a band. If it is counted, then by HSE06's own states, at +1 and 0, (+1/0) lies 0.18 eV below the conduction-band bottom. The energy of so spread an electron depends on the cell. At its one k-point, the perfect crystal's lowest empty level lies 0.04 eV above the conduction-band bottom, and the electron gains up to 0.07 eV by exchange with itself.", "The remaining notes are on the crystal's structure and ground state.", "Only estimates put some other structures of this formula higher, so one may still be lower. They rest on stored DFT results in our DFT code's r²SCAN, shifted by a fit to the scale of our DFT code's r²SCAN+rVV10. Only the shift depends on structures that a learned potential relaxed."]}, "run_times": {"this_property": ["Our DFT code, r²SCAN single point, 2 runs (7 atoms): 4 s (45 k-points) and 6 s (192 k-points) on 4 vCPUs (AMD EPYC).", "Our DFT code, r²SCAN single point with band energies, 3 runs (7 atoms): from 6 s (45 k-points, bands at 30 k-points) to 7 s (108 k-points, bands at 4 k-points) on 4 vCPUs (AMD EPYC), summing to 20 s.", "Our DFT code, HSE06 single point with band energies (7 atoms, 4×4×4 k-mesh, bands at 3 k-points): 37 s on 16 vCPUs (AMD EPYC).", "Our DFT code, r²SCAN DFPT Γ-point phonons, permittivity and Born charges with their ground state (7 atoms, 96 k-points, 7×7×7 k-mesh for the density and further k-points of its own for the field's response): 48 s on 16 vCPUs (AMD EPYC).", "pydefect, finite-size charge corrections, 9 runs: 2 to 3 s each on 4 vCPUs, summing to 22 s.", "Its runs, timed or not, include those on the perfect crystal, and the semilocal search for the defect's structures."]}}